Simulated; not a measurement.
{"material": "amorphous Be₀.₆Ti₀.₄O₁.₄ on 4H-SiC", "family": "amorphous insulators on GaN and silicon carbide", "design": {"channel": "4H-SiC", "host": "Be", "guest": "Ti", "share": 0.4, "nitrogen": 0}, "what": "one periodic stack of amorphous Be₀.₆Ti₀.₄O₁.₄ and 4H-SiC(0001), with two interfaces", "formula": "Be29Ti19C120H24O79Si120", "method": "Quenched from the melt with the learned potential PET-MAD, and partly relaxed in r²SCAN with the channel's inner planes held. The barriers use this stack's line-up, HSE06 edges for the channel, and dielectric-dependent PBE0 edges for the vibrating glass. The channel is two mirrored halves, whose backs are capped with hydrogen and face each other across a gap.", "check_against_measurements": {"summary": "Barriers for holes were compared with 18 photoemission values from three groups, mostly of simple oxides on GaN. A change of insulator within one group's values was 0.63 eV off, against 1.03 eV for predicting no change, but among the metal oxides alone it was hardly better than predicting no change. Barriers for electrons failed the same check (1.6 eV off, no better than no change), and oxynitrides, the interface's own dipole and the other properties are unchecked.", "properties": {"barrier for holes": {"bar": "missed, with an error in a change of 0.63 eV, where 0.5 was allowed and predicting no change gives 1.03", "least_change_taken_as_resolved": "0.65 eV"}}, "failed": {"barrier for electrons": "an error in a change of 1.63 eV, against a bar of 0.50 and 1.60 for predicting no change"}}, "known_limit": "Against 12 measured cases on GaN and SiC, ten of this method's conduction edges were within about 0.8 eV, as often high as low. MgO's was about 3 eV too low, and that of an oxide of Al and Ti 1.5 eV too high. So a change in the barrier for electrons between insulators was no better than predicting none.", "caveats": ["By our own rule, a cell is partly crystallised if its cations' strongest Bragg peak is over half a perfect crystal's. Glassy ones have 0.15 to 0.4 of it, and some lie between.", "The hybrid's gaps of these glasses can miss those of real films by about 2 eV either way. Silica's is 9.9 eV against a measured 8.9 (Afanas'ev and Stesmans, 2000), and MgO's barriers on GaN are 2.3 eV for holes and 0.1 for electrons, against a measured 1.2 and 2.8 (Supardan and colleagues, 2019)."], "quench_ps": 14.7, "partly_crystallised": false, "strongest_bragg_peak_of_the_cations": 0.209, "barriers_ev": {"electrons": -0.327, "holes": 2.452}, "r2scan_gap_at_one_k_point_ev": 1.6, "largest_force_left_ev_angstrom": 0.059, "structure_from_learned_potential": {"lattice_angstrom": [[9.228, 5.328, 0.0], [-9.228, 5.328, 0.0], [0.0, 0.0, 44.514]], "sites_fractional": [["Si", 0.9992, 0.5043, 0.6164], ["Si", 0.17, 0.834, 0.6157], ["Si", 0.0023, 0.0044, 0.6163], ["Si", 0.1681, 0.3341, 0.6152], ["Si", 0.3278, 0.6617, 0.6156], ["Si", 0.3263, 0.1649, 0.6151], ["Si", 0.4945, 0.5034, 0.6166], ["Si", 0.6668, 0.835, 0.616], ["Si", 0.4987, 0.0037, 0.6156], ["Si", 0.6651, 0.3356, 0.6157], ["Si", 0.8339, 0.6741, 0.6169], ["Si", 0.8334, 0.1692, 0.6141], ["C", 0.1653, 0.6673, 0.6009], ["C", 0.3329, 0.0019, 0.601], ["C", 0.1642, 0.1677, 0.6005], ["C", 0.3303, 0.5002, 0.6001], ["C", 0.4978, 0.8338, 0.6032], ["C", 0.4967, 0.334, 0.6028], ["C", 0.6655, 0.6678, 0.6019], ["C", 0.8338, 0.0013, 0.6015], ["C", 0.6657, 0.1687, 0.6014], ["C", 0.8321, 0.5039, 0.6027], ["C", 0.0029, 0.837, 0.6024], ["C", 0.0008, 0.3372, 0.602], ["Si", 0.1662, 0.6665, 0.559], ["Si", 0.333, 0.0002, 0.5589], ["Si", 0.1661, 0.1666, 0.5587], ["Si", 0.3328, 0.5, 0.5587], ["Si", 0.4994, 0.8331, 0.5597], ["Si", 0.4992, 0.3335, 0.5597], ["Si", 0.6664, 0.6668, 0.5595], ["Si", 0.8336, 0.9999, 0.5591], ["Si", 0.6662, 0.1669, 0.559], ["Si", 0.8332, 0.5011, 0.5597], ["Si", 0.0006, 0.834, 0.5596], ["Si", 0.0007, 0.3346, 0.5593], ["C", 0.1667, 0.5, 0.545], ["C", 0.3333, 0.8333, 0.545], ["C", 0.1667, 1.0, 0.545], ["C", 0.3333, 0.3333, 0.545], ["C", 0.5, 0.6667, 0.545], ["C", 0.5, 0.1667, 0.545], ["C", 0.6667, 0.5, 0.545], ["C", 0.8333, 0.8333, 0.545], ["C", 0.6667, 1.0, 0.545], ["C", 0.8333, 0.3333, 0.545], ["C", 0.0, 0.6667, 0.545], ["C", 0.0, 0.1667, 0.545], ["Si", 0.1667, 0.5, 0.5025], ["Si", 0.3333, 0.8333, 0.5025], ["Si", 0.1667, 1.0, 0.5025], ["Si", 0.3333, 0.3333, 0.5025], ["Si", 0.5, 0.6667, 0.5025], ["Si", 0.5, 0.1667, 0.5025], ["Si", 0.6667, 0.5, 0.5025], ["Si", 0.8333, 0.8333, 0.5025], ["Si", 0.6667, 1.0, 0.5025], ["Si", 0.8333, 0.3333, 0.5025], ["Si", 0.0, 0.6667, 0.5025], ["Si", 0.0, 0.1667, 0.5025], ["C", 0.1667, 0.6667, 0.4883], ["C", 0.3333, 0.0, 0.4883], ["C", 0.1667, 0.1667, 0.4883], ["C", 0.3333, 0.5, 0.4883], ["C", 0.5, 0.8333, 0.4883], ["C", 0.5, 0.3333, 0.4883], ["C", 0.6667, 0.6667, 0.4883], ["C", 0.8333, 0.0, 0.4883], ["C", 0.6667, 0.1667, 0.4883], ["C", 0.8333, 0.5, 0.4883], ["C", 0.0, 0.8333, 0.4883], ["C", 0.0, 0.3333, 0.4883], ["Si", 0.1667, 0.6667, 0.4459], ["Si", 0.3333, 0.0, 0.4459], ["Si", 0.1667, 0.1667, 0.4459], ["Si", 0.3333, 0.5, 0.4459], ["Si", 0.5, 0.8333, 0.4459], ["Si", 0.5, 0.3333, 0.4459], ["Si", 0.6667, 0.6667, 0.4459], ["Si", 0.8333, 0.0, 0.4459], ["Si", 0.6667, 0.1667, 0.4459], ["Si", 0.8333, 0.5, 0.4459], ["Si", 0.0, 0.8333, 0.4459], ["Si", 0.0, 0.3333, 0.4459], ["C", 1.0, 0.5, 0.4319], ["C", 0.1667, 0.8333, 0.4319], ["C", 0.0, 0.0, 0.4319], ["C", 0.1667, 0.3333, 0.4319], ["C", 0.3333, 0.6667, 0.4319], ["C", 0.3333, 0.1667, 0.4319], ["C", 0.5, 0.5, 0.4319], ["C", 0.6667, 0.8333, 0.4319], ["C", 0.5, 1.0, 0.4319], ["C", 0.6667, 0.3333, 0.4319], ["C", 0.8333, 0.6667, 0.4319], ["C", 0.8333, 0.1667, 0.4319], ["Si", 1.0, 0.5, 0.3894], ["Si", 0.1667, 0.8333, 0.3894], ["Si", 0.0, 0.0, 0.3894], ["Si", 0.1667, 0.3333, 0.3894], ["Si", 0.3333, 0.6667, 0.3894], ["Si", 0.3333, 0.1667, 0.3894], ["Si", 0.5, 0.5, 0.3894], ["Si", 0.6667, 0.8333, 0.3894], ["Si", 0.5, 1.0, 0.3894], ["Si", 0.6667, 0.3333, 0.3894], ["Si", 0.8333, 0.6667, 0.3894], ["Si", 0.8333, 0.1667, 0.3894], ["C", 0.1667, 0.6667, 0.3752], ["C", 0.3333, 0.0, 0.3752], ["C", 0.1667, 0.1667, 0.3752], ["C", 0.3333, 0.5, 0.3752], ["C", 0.5, 0.8333, 0.3752], ["C", 0.5, 0.3333, 0.3752], ["C", 0.6667, 0.6667, 0.3752], ["C", 0.8333, 0.0, 0.3752], ["C", 0.6667, 0.1667, 0.3752], ["C", 0.8333, 0.5, 0.3752], ["C", 0.0, 0.8333, 0.3752], ["C", 0.0, 0.3333, 0.3752], ["H", 0.1667, 0.6667, 0.3512], ["H", 0.3333, 0.0, 0.3512], ["H", 0.1667, 0.1667, 0.3512], ["H", 0.3333, 0.5, 0.3512], ["H", 0.5, 0.8333, 0.3512], ["H", 0.5, 0.3333, 0.3512], ["H", 0.6667, 0.6667, 0.3512], ["H", 0.8333, 0.0, 0.3512], ["H", 0.6667, 0.1667, 0.3512], ["H", 0.8333, 0.5, 0.3512], ["H", 0.0, 0.8333, 0.3512], ["H", 0.0, 0.3333, 0.3512], ["Si", 0.0077, 0.5043, 0.0001], ["Si", 0.1672, 0.8357, 0.0005], ["Si", 0.0025, 0.0036, 1.0], ["Si", 0.1686, 0.3379, 0.9977], ["Si", 0.3421, 0.6729, 0.9993], ["Si", 0.3341, 0.1666, 0.9999], ["Si", 0.5038, 0.5026, 0.9997], ["Si", 0.6693, 0.8349, 0.001], ["Si", 0.4946, 0.0016, 0.0017], ["Si", 0.6694, 0.3388, 0.9992], ["Si", 0.836, 0.6708, 0.0016], ["Si", 0.8218, 0.1606, 0.9977], ["C", 0.1728, 0.6706, 0.0141], ["C", 0.3296, 0.0004, 0.0155], ["C", 0.1694, 0.172, 0.0133], ["C", 0.3366, 0.5032, 0.0132], ["C", 0.5034, 0.8374, 0.0146], ["C", 0.5016, 0.3353, 0.0135], ["C", 0.6679, 0.6682, 0.0148], ["C", 0.8339, 0.0025, 0.0139], ["C", 0.6642, 0.1703, 0.0138], ["C", 0.8383, 0.5031, 0.0137], ["C", 0.0015, 0.8358, 0.0145], ["C", 0.9962, 0.3304, 0.012], ["Si", 0.1681, 0.6674, 0.0565], ["Si", 0.3323, 0.9999, 0.0571], ["Si", 0.1672, 0.1681, 0.0559], ["Si", 0.3339, 0.5004, 0.056], ["Si", 0.5003, 0.8336, 0.0567], ["Si", 0.5001, 0.3335, 0.0562], ["Si", 0.6666, 0.6668, 0.0569], ["Si", 0.8335, 0.001, 0.0563], ["Si", 0.6667, 0.1678, 0.0563], ["Si", 0.8343, 0.5001, 0.0564], ["Si", 0.0004, 0.8339, 0.0567], ["Si", 0.9988, 0.332, 0.0555], ["C", 0.1667, 0.5, 0.0706], ["C", 0.3333, 0.8333, 0.0706], ["C", 0.1667, 1.0, 0.0706], ["C", 0.3333, 0.3333, 0.0706], ["C", 0.5, 0.6667, 0.0706], ["C", 0.5, 0.1667, 0.0706], ["C", 0.6667, 0.5, 0.0706], ["C", 0.8333, 0.8333, 0.0706], ["C", 0.6667, 1.0, 0.0706], ["C", 0.8333, 0.3333, 0.0706], ["C", 0.0, 0.6667, 0.0706], ["C", 0.0, 0.1667, 0.0706], ["Si", 0.1667, 0.5, 0.1131], ["Si", 0.3333, 0.8333, 0.1131], ["Si", 0.1667, 1.0, 0.1131], ["Si", 0.3333, 0.3333, 0.1131], ["Si", 0.5, 0.6667, 0.1131], ["Si", 0.5, 0.1667, 0.1131], ["Si", 0.6667, 0.5, 0.1131], ["Si", 0.8333, 0.8333, 0.1131], ["Si", 0.6667, 1.0, 0.1131], ["Si", 0.8333, 0.3333, 0.1131], ["Si", 0.0, 0.6667, 0.1131], ["Si", 0.0, 0.1667, 0.1131], ["C", 0.1667, 0.6667, 0.1273], ["C", 0.3333, 0.0, 0.1273], ["C", 0.1667, 0.1667, 0.1273], ["C", 0.3333, 0.5, 0.1273], ["C", 0.5, 0.8333, 0.1273], ["C", 0.5, 0.3333, 0.1273], ["C", 0.6667, 0.6667, 0.1273], ["C", 0.8333, 0.0, 0.1273], ["C", 0.6667, 0.1667, 0.1273], ["C", 0.8333, 0.5, 0.1273], ["C", 0.0, 0.8333, 0.1273], ["C", 0.0, 0.3333, 0.1273], ["Si", 0.1667, 0.6667, 0.1697], ["Si", 0.3333, 0.0, 0.1697], ["Si", 0.1667, 0.1667, 0.1697], ["Si", 0.3333, 0.5, 0.1697], ["Si", 0.5, 0.8333, 0.1697], ["Si", 0.5, 0.3333, 0.1697], ["Si", 0.6667, 0.6667, 0.1697], ["Si", 0.8333, 0.0, 0.1697], ["Si", 0.6667, 0.1667, 0.1697], ["Si", 0.8333, 0.5, 0.1697], ["Si", 0.0, 0.8333, 0.1697], ["Si", 0.0, 0.3333, 0.1697], ["C", 1.0, 0.5, 0.1837], ["C", 0.1667, 0.8333, 0.1837], ["C", 0.0, 0.0, 0.1837], ["C", 0.1667, 0.3333, 0.1837], ["C", 0.3333, 0.6667, 0.1837], ["C", 0.3333, 0.1667, 0.1837], ["C", 0.5, 0.5, 0.1837], ["C", 0.6667, 0.8333, 0.1837], ["C", 0.5, 1.0, 0.1837], ["C", 0.6667, 0.3333, 0.1837], ["C", 0.8333, 0.6667, 0.1837], ["C", 0.8333, 0.1667, 0.1837], ["Si", 1.0, 0.5, 0.2263], ["Si", 0.1667, 0.8333, 0.2263], ["Si", 0.0, 0.0, 0.2263], ["Si", 0.1667, 0.3333, 0.2263], ["Si", 0.3333, 0.6667, 0.2263], ["Si", 0.3333, 0.1667, 0.2263], ["Si", 0.5, 0.5, 0.2263], ["Si", 0.6667, 0.8333, 0.2263], ["Si", 0.5, 1.0, 0.2263], ["Si", 0.6667, 0.3333, 0.2263], ["Si", 0.8333, 0.6667, 0.2263], ["Si", 0.8333, 0.1667, 0.2263], ["C", 0.1667, 0.6667, 0.2404], ["C", 0.3333, 0.0, 0.2404], ["C", 0.1667, 0.1667, 0.2404], ["C", 0.3333, 0.5, 0.2404], ["C", 0.5, 0.8333, 0.2404], ["C", 0.5, 0.3333, 0.2404], ["C", 0.6667, 0.6667, 0.2404], ["C", 0.8333, 0.0, 0.2404], ["C", 0.6667, 0.1667, 0.2404], ["C", 0.8333, 0.5, 0.2404], ["C", 0.0, 0.8333, 0.2404], ["C", 0.0, 0.3333, 0.2404], ["H", 0.1667, 0.6667, 0.2645], ["H", 0.3333, 0.0, 0.2645], ["H", 0.1667, 0.1667, 0.2645], ["H", 0.3333, 0.5, 0.2645], ["H", 0.5, 0.8333, 0.2645], ["H", 0.5, 0.3333, 0.2645], ["H", 0.6667, 0.6667, 0.2645], ["H", 0.8333, 0.0, 0.2645], ["H", 0.6667, 0.1667, 0.2645], ["H", 0.8333, 0.5, 0.2645], ["H", 0.0, 0.8333, 0.2645], ["H", 0.0, 0.3333, 0.2645], ["O", 0.1951, 0.8281, 0.6524], ["O", 0.9949, 0.3527, 0.7017], ["O", 0.0446, 0.6794, 0.7963], ["O", 0.5228, 0.6439, 0.8398], ["O", 0.9876, 0.5783, 0.8522], ["Ti", 0.8214, 0.5401, 0.8775], ["Ti", 0.3059, 0.0154, 0.9343], ["Be", 0.0294, 0.5289, 0.7815], ["O", 0.7384, 0.7437, 0.7098], ["O", 0.6681, 0.3361, 0.6525], ["O", 0.995, 0.1533, 0.8592], ["O", 0.36, 0.6796, 0.962], ["Be", 0.3264, 0.4956, 0.6656], ["Ti", 0.6859, 0.5207, 0.9427], ["O", 0.5164, 0.7363, 0.7796], ["Ti", 0.3067, 0.6963, 0.8881], ["O", 0.3993, 0.1062, 0.8054], ["Be", 0.8841, 0.534, 0.7387], ["O", 0.433, 0.8858, 0.8726], ["O", 0.8699, 0.025, 0.7001], ["O", 0.1765, 0.3646, 0.9617], ["O", 0.4709, 0.1483, 0.8574], ["O", 0.9738, 0.8712, 0.7973], ["Ti", 0.0051, 0.7417, 0.8294], ["O", 0.1339, 0.6239, 0.7], ["O", 0.7942, 0.9534, 0.7983], ["O", 0.9242, 0.6125, 0.9133], ["O", 0.3366, 0.1508, 0.9636], ["O", 0.7709, 0.1242, 0.9617], ["O", 0.8927, 0.0366, 0.9193], ["Ti", 0.8388, 0.059, 0.8813], ["Be", 0.5159, 0.7884, 0.946], ["Be", 0.1759, 0.6691, 0.6651], ["Be", 0.6187, 0.5923, 0.7177], ["O", 0.2119, 0.9141, 0.7619], ["Be", 0.8638, 0.1252, 0.8041], ["Ti", 0.3523, 0.0212, 0.6758], ["O", 0.8273, 0.6632, 0.9645], ["Be", 0.8569, 0.012, 0.7352], ["O", 0.4449, 0.1925, 0.7009], ["O", 0.167, 0.5564, 0.9153], ["Ti", 0.3984, 0.0984, 0.7657], ["O", 0.7456, 0.1615, 0.7962], ["Be", 0.047, 0.8082, 0.7728], ["Ti", 0.6051, 0.9457, 0.7813], ["O", 0.8402, 0.7058, 0.6532], ["Be", 0.759, 0.9857, 0.9431], ["O", 0.1657, 0.029, 0.9174], ["Be", 0.1768, 0.4949, 0.9478], ["O", 0.6786, 0.1658, 0.7035], ["O", 0.6059, 0.227, 0.7551], ["Ti", 0.3997, 0.6628, 0.8155], ["Be", 0.9766, 0.4928, 0.6882], ["O", 0.1848, 0.3271, 0.6519], ["Be", 0.7481, 0.2841, 0.7749], ["O", 0.5763, 0.4532, 0.6993], ["Be", 0.032, 0.033, 0.9319], ["Ti", 0.8447, 0.1741, 0.6899], ["O", 0.1806, 0.8791, 0.8433], ["Be", 0.0906, 0.5302, 0.8358], ["O", 0.7253, 0.0247, 0.746], ["O", 0.6704, 0.5768, 0.901], ["O", 0.8357, 0.4733, 0.7061], ["O", 0.4736, 0.9975, 0.9657], ["Be", 0.5539, 0.9878, 0.8962], ["O", 0.4694, 0.5122, 0.6517], ["O", 0.6825, 0.8444, 0.6528], ["Ti", 0.388, 0.3382, 0.7181], ["Be", 0.5637, 0.6214, 0.7709], ["O", 0.0127, 0.528, 0.6529], ["Be", 0.5975, 0.1952, 0.8825], ["O", 0.0375, 0.1833, 0.8032], ["O", 0.8761, 0.437, 0.7654], ["O", 0.4798, 0.9695, 0.7557], ["O", 0.2447, 0.8146, 0.9113], ["O", 0.5111, 0.1044, 0.9143], ["Be", 0.1432, 0.1764, 0.7397], ["O", 0.0663, 0.4474, 0.8061], ["O", 0.1798, 0.6058, 0.7549], ["Ti", 0.3795, 0.9678, 0.8399], ["O", 0.1469, 0.3361, 0.753], ["Be", 0.1398, 0.3619, 0.7904], ["O", 0.0003, 1.0, 0.9646], ["O", 0.6642, 0.8323, 0.9639], ["O", 0.2509, 0.6195, 0.8488], ["O", 0.6974, 0.1095, 0.8789], ["O", 0.3176, 0.2153, 0.7524], ["Ti", 0.0919, 0.6742, 0.9332], ["Be", 0.8034, 0.8122, 0.7976], ["Ti", 0.8197, 0.8413, 0.6764], ["O", 0.0107, 0.0185, 0.6535], ["O", 0.4588, 0.6718, 0.9003], ["O", 0.7112, 0.3604, 0.8819], ["O", 0.0452, 0.5255, 0.9635], ["Be", 0.5955, 0.0683, 0.9426], ["O", 0.5278, 0.402, 0.8223], ["Be", 0.9847, 0.0275, 0.7858], ["O", 0.9972, 0.044, 0.7514], ["Ti", 0.6093, 0.6835, 0.8777], ["Ti", 0.1677, 0.4672, 0.7246], ["O", 0.2991, 0.6328, 0.6522], ["Ti", 0.1836, 0.7633, 0.7341], ["Be", 0.6225, 0.0965, 0.7364], ["O", 0.989, 0.7053, 0.7419], ["O", 0.6953, 0.653, 0.7913], ["O", 0.5335, 0.5109, 0.9627], ["Be", 0.1132, 0.1895, 0.8355], ["O", 0.3176, 0.4825, 0.7023], ["O", 0.4898, 0.0172, 0.6525], ["Be", 0.3747, 0.386, 0.8195], ["O", 0.2917, 0.1386, 0.6518], ["O", 0.2748, 0.242, 0.8351], ["Be", 0.4271, 0.233, 0.8328], ["O", 0.3141, 0.4709, 0.8021], ["Ti", 0.6498, 0.3326, 0.6924], ["Be", 0.6578, 0.5562, 0.8198], ["O", 0.305, 0.9, 0.7064], ["O", 0.4524, 0.8751, 0.8141], ["O", 0.7914, 0.6437, 0.8442], ["O", 0.5984, 0.9314, 0.9249], ["O", 0.5112, 0.522, 0.7441], ["O", 0.6786, 0.3629, 0.962], ["O", 0.1659, 0.8358, 0.963], ["Be", 0.1623, 0.1741, 0.6682], ["O", 0.8349, 0.177, 0.6505], ["O", 0.1943, 0.2023, 0.704], ["O", 0.7424, 0.8638, 0.8719]]}, "structure_after_r2scan": {"lattice_angstrom": [[9.228, 5.328, 0.0], [-9.228, 5.328, 0.0], [0.0, 0.0, 44.514]], "sites_fractional": [["Si", 0.9987, 0.5011, 0.6162], ["Si", 0.1693, 0.8311, 0.6155], ["Si", 0.0018, 0.0015, 0.616], ["Si", 0.1681, 0.3312, 0.6152], ["Si", 0.328, 0.659, 0.6155], ["Si", 0.3268, 0.1623, 0.615], ["Si", 0.4952, 0.5016, 0.6166], ["Si", 0.6669, 0.8327, 0.6158], ["Si", 0.4987, 0.0008, 0.6154], ["Si", 0.6655, 0.3331, 0.6156], ["Si", 0.8335, 0.6712, 0.6165], ["Si", 0.8333, 0.1666, 0.6139], ["C", 0.1651, 0.6647, 0.601], ["C", 0.3328, 0.9993, 0.601], ["C", 0.1645, 0.1653, 0.6005], ["C", 0.3306, 0.4979, 0.6002], ["C", 0.4977, 0.8314, 0.6033], ["C", 0.4971, 0.3322, 0.6031], ["C", 0.6655, 0.666, 0.6019], ["C", 0.8335, 0.9993, 0.6015], ["C", 0.6657, 0.1664, 0.6014], ["C", 0.832, 0.5015, 0.6027], ["C", 0.0026, 0.8344, 0.6023], ["C", 0.0008, 0.3347, 0.6021], ["Si", 0.1662, 0.6661, 0.559], ["Si", 0.333, 0.9997, 0.5589], ["Si", 0.1661, 0.1663, 0.5587], ["Si", 0.3326, 0.4996, 0.5587], ["Si", 0.4994, 0.8326, 0.5596], ["Si", 0.4992, 0.3332, 0.5597], ["Si", 0.6663, 0.6663, 0.5595], ["Si", 0.8336, 0.9996, 0.5591], ["Si", 0.6661, 0.1665, 0.5589], ["Si", 0.8331, 0.5007, 0.5596], ["Si", 0.0007, 0.8336, 0.5595], ["Si", 0.0008, 0.3342, 0.5593], ["C", 0.1667, 0.5, 0.545], ["C", 0.3333, 0.8333, 0.545], ["C", 0.1667, 1.0, 0.545], ["C", 0.3333, 0.3333, 0.545], ["C", 0.5, 0.6667, 0.545], ["C", 0.5, 0.1667, 0.545], ["C", 0.6667, 0.5, 0.545], ["C", 0.8333, 0.8333, 0.545], ["C", 0.6667, 1.0, 0.545], ["C", 0.8333, 0.3333, 0.545], ["C", 0.0, 0.6667, 0.545], ["C", 0.0, 0.1667, 0.545], ["Si", 0.1667, 0.5, 0.5025], ["Si", 0.3333, 0.8333, 0.5025], ["Si", 0.1667, 1.0, 0.5025], ["Si", 0.3333, 0.3333, 0.5025], ["Si", 0.5, 0.6667, 0.5025], ["Si", 0.5, 0.1667, 0.5025], ["Si", 0.6667, 0.5, 0.5025], ["Si", 0.8333, 0.8333, 0.5025], ["Si", 0.6667, 1.0, 0.5025], ["Si", 0.8333, 0.3333, 0.5025], ["Si", 0.0, 0.6667, 0.5025], ["Si", 0.0, 0.1667, 0.5025], ["C", 0.1667, 0.6667, 0.4883], ["C", 0.3333, 0.0, 0.4883], ["C", 0.1667, 0.1667, 0.4883], ["C", 0.3333, 0.5, 0.4883], ["C", 0.5, 0.8333, 0.4883], ["C", 0.5, 0.3333, 0.4883], ["C", 0.6667, 0.6667, 0.4883], ["C", 0.8333, 0.0, 0.4883], ["C", 0.6667, 0.1667, 0.4883], ["C", 0.8333, 0.5, 0.4883], ["C", 0.0, 0.8333, 0.4883], ["C", 0.0, 0.3333, 0.4883], ["Si", 0.1667, 0.6667, 0.4459], ["Si", 0.3333, 0.0, 0.4459], ["Si", 0.1667, 0.1667, 0.4459], ["Si", 0.3333, 0.5, 0.4459], ["Si", 0.5, 0.8333, 0.4459], ["Si", 0.5, 0.3333, 0.4459], ["Si", 0.6667, 0.6667, 0.4459], ["Si", 0.8333, 0.0, 0.4459], ["Si", 0.6667, 0.1667, 0.4459], ["Si", 0.8333, 0.5, 0.4459], ["Si", 0.0, 0.8333, 0.4459], ["Si", 0.0, 0.3333, 0.4459], ["C", 1.0, 0.5, 0.4319], ["C", 0.1667, 0.8333, 0.4319], ["C", 0.0, 0.0, 0.4319], ["C", 0.1667, 0.3333, 0.4319], ["C", 0.3333, 0.6667, 0.4319], ["C", 0.3333, 0.1667, 0.4319], ["C", 0.5, 0.5, 0.4319], ["C", 0.6667, 0.8333, 0.4319], ["C", 0.5, 1.0, 0.4319], ["C", 0.6667, 0.3333, 0.4319], ["C", 0.8333, 0.6667, 0.4319], ["C", 0.8333, 0.1667, 0.4319], ["Si", 1.0, 0.5, 0.3894], ["Si", 0.1667, 0.8333, 0.3894], ["Si", 0.0, 0.0, 0.3894], ["Si", 0.1667, 0.3333, 0.3894], ["Si", 0.3333, 0.6667, 0.3894], ["Si", 0.3333, 0.1667, 0.3894], ["Si", 0.5, 0.5, 0.3894], ["Si", 0.6667, 0.8333, 0.3894], ["Si", 0.5, 1.0, 0.3894], ["Si", 0.6667, 0.3333, 0.3894], ["Si", 0.8333, 0.6667, 0.3894], ["Si", 0.8333, 0.1667, 0.3894], ["C", 0.1667, 0.6667, 0.3752], ["C", 0.3333, 0.0, 0.3752], ["C", 0.1667, 0.1667, 0.3752], ["C", 0.3333, 0.5, 0.3752], ["C", 0.5, 0.8333, 0.3752], ["C", 0.5, 0.3333, 0.3752], ["C", 0.6667, 0.6667, 0.3752], ["C", 0.8333, 0.0, 0.3752], ["C", 0.6667, 0.1667, 0.3752], ["C", 0.8333, 0.5, 0.3752], ["C", 0.0, 0.8333, 0.3752], ["C", 0.0, 0.3333, 0.3752], ["H", 0.1667, 0.6667, 0.3512], ["H", 0.3333, 0.0, 0.3512], ["H", 0.1667, 0.1667, 0.3512], ["H", 0.3333, 0.5, 0.3512], ["H", 0.5, 0.8333, 0.3512], ["H", 0.5, 0.3333, 0.3512], ["H", 0.6667, 0.6667, 0.3512], ["H", 0.8333, 0.0, 0.3512], ["H", 0.6667, 0.1667, 0.3512], ["H", 0.8333, 0.5, 0.3512], ["H", 0.0, 0.8333, 0.3512], ["H", 0.0, 0.3333, 0.3512], ["Si", 0.0058, 0.501, 0.0002], ["Si", 0.1669, 0.8332, 0.0007], ["Si", 0.0026, 0.0013, 0.0001], ["Si", 0.1662, 0.3342, 0.9978], ["Si", 0.343, 0.6725, 0.999], ["Si", 0.3339, 0.1647, 0.9999], ["Si", 0.5018, 0.5003, 0.0003], ["Si", 0.6706, 0.8338, 0.0017], ["Si", 0.4953, 0.9997, 0.0017], ["Si", 0.6682, 0.3363, 0.9996], ["Si", 0.8344, 0.6678, 0.0013], ["Si", 0.8222, 0.1587, 0.998], ["C", 0.1717, 0.668, 0.0136], ["C", 0.33, 0.9985, 0.0153], ["C", 0.1692, 0.1699, 0.0132], ["C", 0.3345, 0.5009, 0.0129], ["C", 0.5043, 0.8367, 0.0149], ["C", 0.5006, 0.3333, 0.0137], ["C", 0.6673, 0.666, 0.0149], ["C", 0.8353, 0.0015, 0.0142], ["C", 0.6643, 0.1684, 0.0138], ["C", 0.8376, 0.5011, 0.0136], ["C", 0.0007, 0.8332, 0.0143], ["C", 0.9954, 0.3285, 0.0122], ["Si", 0.168, 0.6671, 0.0563], ["Si", 0.3322, 0.9995, 0.0571], ["Si", 0.1673, 0.1678, 0.056], ["Si", 0.3335, 0.5, 0.0559], ["Si", 0.5004, 0.8336, 0.0568], ["Si", 0.4998, 0.333, 0.0564], ["Si", 0.6665, 0.6664, 0.0569], ["Si", 0.8338, 0.0009, 0.0564], ["Si", 0.6666, 0.1674, 0.0564], ["Si", 0.8342, 0.4998, 0.0564], ["Si", 0.0001, 0.8332, 0.0567], ["Si", 0.9985, 0.3315, 0.0556], ["C", 0.1667, 0.5, 0.0706], ["C", 0.3333, 0.8333, 0.0706], ["C", 0.1667, 1.0, 0.0706], ["C", 0.3333, 0.3333, 0.0706], ["C", 0.5, 0.6667, 0.0706], ["C", 0.5, 0.1667, 0.0706], ["C", 0.6667, 0.5, 0.0706], ["C", 0.8333, 0.8333, 0.0706], ["C", 0.6667, 1.0, 0.0706], ["C", 0.8333, 0.3333, 0.0706], ["C", 0.0, 0.6667, 0.0706], ["C", 0.0, 0.1667, 0.0706], ["Si", 0.1667, 0.5, 0.1131], ["Si", 0.3333, 0.8333, 0.1131], ["Si", 0.1667, 1.0, 0.1131], ["Si", 0.3333, 0.3333, 0.1131], ["Si", 0.5, 0.6667, 0.1131], ["Si", 0.5, 0.1667, 0.1131], ["Si", 0.6667, 0.5, 0.1131], ["Si", 0.8333, 0.8333, 0.1131], ["Si", 0.6667, 1.0, 0.1131], ["Si", 0.8333, 0.3333, 0.1131], ["Si", 0.0, 0.6667, 0.1131], ["Si", 0.0, 0.1667, 0.1131], ["C", 0.1667, 0.6667, 0.1273], ["C", 0.3333, 0.0, 0.1273], ["C", 0.1667, 0.1667, 0.1273], ["C", 0.3333, 0.5, 0.1273], ["C", 0.5, 0.8333, 0.1273], ["C", 0.5, 0.3333, 0.1273], ["C", 0.6667, 0.6667, 0.1273], ["C", 0.8333, 0.0, 0.1273], ["C", 0.6667, 0.1667, 0.1273], ["C", 0.8333, 0.5, 0.1273], ["C", 0.0, 0.8333, 0.1273], ["C", 0.0, 0.3333, 0.1273], ["Si", 0.1667, 0.6667, 0.1697], ["Si", 0.3333, 0.0, 0.1697], ["Si", 0.1667, 0.1667, 0.1697], ["Si", 0.3333, 0.5, 0.1697], ["Si", 0.5, 0.8333, 0.1697], ["Si", 0.5, 0.3333, 0.1697], ["Si", 0.6667, 0.6667, 0.1697], ["Si", 0.8333, 0.0, 0.1697], ["Si", 0.6667, 0.1667, 0.1697], ["Si", 0.8333, 0.5, 0.1697], ["Si", 0.0, 0.8333, 0.1697], ["Si", 0.0, 0.3333, 0.1697], ["C", 1.0, 0.5, 0.1837], ["C", 0.1667, 0.8333, 0.1837], ["C", 0.0, 0.0, 0.1837], ["C", 0.1667, 0.3333, 0.1837], ["C", 0.3333, 0.6667, 0.1837], ["C", 0.3333, 0.1667, 0.1837], ["C", 0.5, 0.5, 0.1837], ["C", 0.6667, 0.8333, 0.1837], ["C", 0.5, 1.0, 0.1837], ["C", 0.6667, 0.3333, 0.1837], ["C", 0.8333, 0.6667, 0.1837], ["C", 0.8333, 0.1667, 0.1837], ["Si", 1.0, 0.5, 0.2263], ["Si", 0.1667, 0.8333, 0.2263], ["Si", 0.0, 0.0, 0.2263], ["Si", 0.1667, 0.3333, 0.2263], ["Si", 0.3333, 0.6667, 0.2263], ["Si", 0.3333, 0.1667, 0.2263], ["Si", 0.5, 0.5, 0.2263], ["Si", 0.6667, 0.8333, 0.2263], ["Si", 0.5, 1.0, 0.2263], ["Si", 0.6667, 0.3333, 0.2263], ["Si", 0.8333, 0.6667, 0.2263], ["Si", 0.8333, 0.1667, 0.2263], ["C", 0.1667, 0.6667, 0.2404], ["C", 0.3333, 0.0, 0.2404], ["C", 0.1667, 0.1667, 0.2404], ["C", 0.3333, 0.5, 0.2404], ["C", 0.5, 0.8333, 0.2404], ["C", 0.5, 0.3333, 0.2404], ["C", 0.6667, 0.6667, 0.2404], ["C", 0.8333, 0.0, 0.2404], ["C", 0.6667, 0.1667, 0.2404], ["C", 0.8333, 0.5, 0.2404], ["C", 0.0, 0.8333, 0.2404], ["C", 0.0, 0.3333, 0.2404], ["H", 0.1667, 0.6667, 0.2645], ["H", 0.3333, 0.0, 0.2645], ["H", 0.1667, 0.1667, 0.2645], ["H", 0.3333, 0.5, 0.2645], ["H", 0.5, 0.8333, 0.2645], ["H", 0.5, 0.3333, 0.2645], ["H", 0.6667, 0.6667, 0.2645], ["H", 0.8333, 0.0, 0.2645], ["H", 0.6667, 0.1667, 0.2645], ["H", 0.8333, 0.5, 0.2645], ["H", 0.0, 0.8333, 0.2645], ["H", 0.0, 0.3333, 0.2645], ["O", 0.1942, 0.8235, 0.6525], ["O", 0.9967, 0.3437, 0.7012], ["O", 0.049, 0.6631, 0.7965], ["O", 0.5274, 0.6297, 0.8398], ["O", 0.9926, 0.5624, 0.8519], ["Ti", 0.8296, 0.5311, 0.8783], ["Ti", 0.3139, 0.0126, 0.9351], ["Be", 0.0329, 0.5132, 0.7816], ["O", 0.7369, 0.7375, 0.7098], ["O", 0.6713, 0.3293, 0.6525], ["O", 0.9965, 0.1355, 0.8587], ["O", 0.3708, 0.6918, 0.9626], ["Be", 0.3277, 0.491, 0.6652], ["Ti", 0.6763, 0.512, 0.9435], ["O", 0.5209, 0.7196, 0.7799], ["Ti", 0.3093, 0.6824, 0.8887], ["O", 0.4038, 0.0911, 0.8053], ["Be", 0.8863, 0.5202, 0.7391], ["O", 0.4387, 0.8727, 0.8724], ["O", 0.8754, 0.0184, 0.7], ["O", 0.1645, 0.3498, 0.9615], ["O", 0.4812, 0.1372, 0.8569], ["O", 0.9784, 0.8561, 0.7974], ["Ti", 0.0115, 0.7258, 0.8297], ["O", 0.1353, 0.6152, 0.6999], ["O", 0.7975, 0.9359, 0.7978], ["O", 0.9441, 0.6257, 0.9113], ["O", 0.3392, 0.1487, 0.9634], ["O", 0.774, 0.1219, 0.9616], ["O", 0.8974, 0.0298, 0.9193], ["Ti", 0.8409, 0.0447, 0.8813], ["Be", 0.5223, 0.7941, 0.9485], ["Be", 0.1745, 0.6617, 0.6648], ["Be", 0.6183, 0.5834, 0.7166], ["O", 0.2154, 0.898, 0.7629], ["Be", 0.8678, 0.108, 0.8038], ["Ti", 0.3494, 0.0108, 0.675], ["O", 0.8228, 0.6553, 0.964], ["Be", 0.858, 0.9937, 0.7346], ["O", 0.4476, 0.1843, 0.7009], ["O", 0.1626, 0.5421, 0.915], ["Ti", 0.4009, 0.0827, 0.7656], ["O", 0.7507, 0.1453, 0.7959], ["Be", 0.0509, 0.7914, 0.7734], ["Ti", 0.6083, 0.9281, 0.7809], ["O", 0.8397, 0.7, 0.653], ["Be", 0.7654, 0.983, 0.9437], ["O", 0.1685, 0.0173, 0.9177], ["Be", 0.1324, 0.4543, 0.9456], ["O", 0.6799, 0.1538, 0.7038], ["O", 0.6083, 0.2097, 0.7556], ["Ti", 0.403, 0.646, 0.8157], ["Be", 0.978, 0.4835, 0.688], ["O", 0.1867, 0.3229, 0.652], ["Be", 0.7514, 0.268, 0.7749], ["O", 0.5774, 0.4438, 0.6985], ["Be", 0.0356, 0.0235, 0.9322], ["Ti", 0.846, 0.1644, 0.6896], ["O", 0.1884, 0.8625, 0.8431], ["Be", 0.0968, 0.5161, 0.8358], ["O", 0.7257, 0.0061, 0.7455], ["O", 0.6736, 0.5634, 0.9011], ["O", 0.8373, 0.4614, 0.7063], ["O", 0.4771, 0.9971, 0.9655], ["Be", 0.5563, 0.9778, 0.8964], ["O", 0.4719, 0.5106, 0.6518], ["O", 0.683, 0.8408, 0.6527], ["Ti", 0.3912, 0.3249, 0.7179], ["Be", 0.5698, 0.6066, 0.7708], ["O", 0.0122, 0.5229, 0.6529], ["Be", 0.6062, 0.1869, 0.8824], ["O", 0.042, 0.167, 0.8028], ["O", 0.8798, 0.4212, 0.7654], ["O", 0.4822, 0.9522, 0.7554], ["O", 0.2597, 0.8067, 0.9124], ["O", 0.5163, 0.0975, 0.9139], ["Be", 0.1442, 0.1655, 0.7392], ["O", 0.0735, 0.4342, 0.8061], ["O", 0.1831, 0.5928, 0.7546], ["Ti", 0.3879, 0.9541, 0.8398], ["O", 0.1499, 0.3225, 0.7527], ["Be", 0.1453, 0.3473, 0.7899], ["O", 0.0027, 0.9957, 0.9647], ["O", 0.6713, 0.8329, 0.9646], ["O", 0.2562, 0.6062, 0.8489], ["O", 0.7007, 0.0967, 0.8787], ["O", 0.3212, 0.2002, 0.7522], ["Ti", 0.1015, 0.6738, 0.9336], ["Be", 0.8085, 0.7955, 0.7978], ["Ti", 0.8189, 0.834, 0.6757], ["O", 0.0104, 0.0134, 0.6533], ["O", 0.4596, 0.6555, 0.8997], ["O", 0.7238, 0.3509, 0.8842], ["O", 0.0356, 0.5133, 0.9628], ["Be", 0.6012, 0.065, 0.9426], ["O", 0.5327, 0.3864, 0.8225], ["Be", 0.9895, 0.0114, 0.7853], ["O", 0.0002, 0.0295, 0.7509], ["Ti", 0.6111, 0.6688, 0.8779], ["Ti", 0.1692, 0.4556, 0.7242], ["O", 0.2987, 0.6281, 0.6522], ["Ti", 0.1865, 0.7518, 0.7339], ["Be", 0.6241, 0.0793, 0.7363], ["O", 0.9918, 0.691, 0.7426], ["O", 0.7009, 0.6364, 0.7911], ["O", 0.5267, 0.5059, 0.963], ["Be", 0.1166, 0.1725, 0.8351], ["O", 0.3204, 0.4763, 0.7022], ["O", 0.49, 0.0114, 0.6525], ["Be", 0.3788, 0.3682, 0.8195], ["O", 0.2925, 0.1335, 0.6519], ["O", 0.2787, 0.224, 0.835], ["Be", 0.4329, 0.2173, 0.8326], ["O", 0.3189, 0.4533, 0.8023], ["Ti", 0.6512, 0.3221, 0.6921], ["Be", 0.6653, 0.539, 0.8195], ["O", 0.3025, 0.8948, 0.7067], ["O", 0.4578, 0.859, 0.8141], ["O", 0.7971, 0.6272, 0.844], ["O", 0.6032, 0.9262, 0.9251], ["O", 0.5149, 0.5087, 0.7438], ["O", 0.6742, 0.3572, 0.9622], ["O", 0.1682, 0.832, 0.963], ["Be", 0.1632, 0.1684, 0.6676], ["O", 0.8342, 0.1714, 0.6505], ["O", 0.1973, 0.1935, 0.7037], ["O", 0.7467, 0.8484, 0.8725]]}, "definitions": "The barrier for holes is the channel's valence edge less the insulator's, and that for electrons is the insulator's conduction edge less the channel's. By our own rule, the glass's valence edge passes over one filled level for every 20 anions, which in oxides usually puts it 0.2 to 0.7 eV under the highest, and with nitrogen can put it further. Its conduction edge passes over up to as many empty levels that are spread over fewer than ten atoms.", "run_times": ["r²SCAN and HSE06 on the channel's crystal (8 atoms): 8 s on 16 vCPUs (Intel Xeon).", "melt, quench and vibrations of the glass with PET-MAD, 6 runs (120 atoms): 2,439 to 3,404 s each on 4 vCPUs (AMD EPYC).", "r²SCAN relaxation of the glass in the DFT code, 6 runs (120 atoms): 126 to 853 s each on 16 vCPUs (AMD EPYC, Intel Xeon).", "levels of the glass in the DFT code, once with HSE06 and twice with dielectric-dependent PBE0, 6 runs (120 atoms): 189 to 798 s each on 16 vCPUs (AMD EPYC, Intel Xeon).", "melt and quench of the insulator on the channel with PET-MAD, 10 runs (295 atoms): 785 to 1,847 s each on 16 vCPUs (AMD EPYC, Intel Xeon).", "r²SCAN relaxation of the stack in the DFT code, 10 runs (391 atoms): 169 to 336 s each on 16 vCPUs (AMD EPYC, Intel Xeon)."]}